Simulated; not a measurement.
{"material": "amorphous SiO₂/largely crystalline HfO₂ with an oxide layer of 75% Sr and 25% Ho", "family": "dipole layers between amorphous silica and largely crystalline hafnia", "design": {"dopant": "Sr", "codopant": "Ho", "share": 25}, "added_cations_1e14_per_cm2": {"Ho": 1.81, "Sr": 5.44}, "method": "Learned potentials made this structure. NEP89 quenched the two films, and PET-MAD relaxed them, and then, with every mass set to 25 u, melted the middle of the stack at 5000 K, held it at 3200 K for 4.5 ps, cooled it to 1400 K in 9 ps and then to 100 K, and relaxed it. r²SCAN in our DFT code at 500 eV (PAW, Γ point, dipole correction) then relaxed it for up to 12 steps, towards 0.12 eV/Å. Atoms tagged 0 stayed where the potentials put them, and those tagged 2 moved as one body. The undoped stacks' and crystalline oxides' values were calculated beforehand in our DFT code, with the same PAW files. A threshold shift is the vacuum step of a blank, which is the same stack with a layer of HfO₂, less this stack's. The learned potential is poor for open 4f shells, so it melted Y in place of Ho, and only the DFT relaxation tells the two apart. There Ho is trivalent, with its 4f electrons held in the core, so their levels are left out of the gap.", "check_against_measurements": "This method missed its check: for six elements, differences between mean shifts were 0.32 V off, where 0.25 was allowed and predicting no change gives 0.44. That supports a large change's direction, and not its size. The other quantities are unchecked. No measured shift was compared for Ho. Measured with Sr alone, in other stacks: the most negative of five caps of unknown dose (Kirsch et al., Applied Physics Letters, 2008), whose shifts were 0.25 to 0.6 V in size (Sivasubramani et al., VLSI Symposium 2007).", "limits": "There is no silicon channel, gate metal or fixed charge, and the layer was put at the interface by hand. The potentials have no explicit long-range electrostatics. PET-MAD's energies favour large dipoles more than r²SCAN's do, so it probably exaggerates differences between layers. The slab's free faces can set its gap. The melt's height is fixed by an assumed volume for each oxide, which the added thickness mostly repeats.", "note": "This is one small glass. Its step scatters from glass to glass by 0.6 to 1.2 V, depending on the layer, so only the mean of many is a prediction. A state's shares are as our DFT code divides it among the atoms, and another division would give other shares.", "caution": "Some of these results are doubtful; see the notes after them.", "zero_of_the_shifts": "The blank only adds HfO₂ to HfO₂, which should shift nothing, yet its vacuum step lies 0.26 ± 0.05 V from that of the stack with no layer, for an unknown cause. So the zero of these shifts is unsure by about that much, and those from the blank were mostly more negative than the measured ones.", "threshold_shift_of_all_cells_V": {"mean": -0.954, "standard_error": 0.081, "cells": 128, "mean_from_the_stack_with_no_layer": -0.689}, "r2SCAN": {"vacuum_step_hafnia_less_silica_eV": -0.909, "slab_gap_eV": 3.315, "highest_filled_state_shares": {"O": 0.92, "Si": 0.0, "Hf": 0.01, "Sr": 0.07, "Ho": 0.0}, "lowest_empty_state_shares": {"O": 0.48, "Si": 0.02, "Hf": 0.43, "Sr": 0.04, "Ho": 0.02}, "threshold_shift_V": -0.48, "largest_force_left_eV_per_angstrom": 0.107, "dopants": {"Ho": {"effective_coordination_number": 4.75, "oxygen_bond_angstrom": 2.208, "share_of_its_oxygens_on_Si": 0.3, "share_of_its_oxygens_on_Hf": 0.7}, "Sr": {"effective_coordination_number": 4.5, "oxygen_bond_angstrom": 2.478, "share_of_its_oxygens_on_Si": 0.43, "share_of_its_oxygens_on_Hf": 0.52}}, "Si_O_Si_bridges": 45, "oxygens_on_one_Si": 6, "O_O_bonds": 0}, "structure_from_the_learned_potentials": {"cell_angstrom": [10.5, 10.5, 29.0], "elements": "O O O Si O O Si Si O O O O O O Si O O Si Si O O O Si O O Si Si Si Si O O O Si Si O O O O O O O O O Si O Si O O O O O O Si Si Si O Si O Si O Si O O Si O Si Si O O O O O O O Hf O O O Hf O O O Hf O O O O Hf Hf Hf O Hf Hf Hf O Hf Hf O Hf O Hf Hf O O O Hf Hf O O O O O Hf O O O Hf O O O Hf Hf O Hf O Hf Hf O O O O O O O O O Hf O O O O O O O Sr O O Ho Sr Sr O O O Sr O Sr O O Sr Ho O", "tags": "00101011101100111000011000001111010101111000110011001100011111110000110021212221121112122211212111211121221221111212221222212111111222112222121211111111111111111", "positions_angstrom": [[1.993, 1.491, 8.84], [4.124, 2.274, 7.443], [1.087, 0.285, 10.843], [9.264, 4.665, 5.919], [9.014, 9.138, 10.364], [5.684, 2.677, 5.412], [4.626, 10.053, 9.502], [3.585, 4.002, 11.052], [8.106, 0.887, 10.249], [8.797, 4.752, 7.473], [7.57, 8.544, 12.35], [0.771, 5.735, 9.678], [2.145, 7.383, 7.903], [10.11, 0.345, 8.595], [6.273, 5.401, 10.59], [10.153, 7.984, 12.624], [3.638, 3.647, 9.511], [0.971, 0.713, 7.832], [4.201, 2.12, 5.837], [4.209, 0.537, 5.475], [8.827, 8.846, 5.928], [4.048, 2.762, 11.986], [8.737, 10.285, 9.231], [0.707, 1.694, 6.55], [6.186, 9.282, 5.908], [2.077, 8.446, 6.67], [9.853, 7.606, 6.238], [4.667, 9.713, 6.296], [5.198, 1.713, 11.424], [5.22, 8.179, 12.751], [7.364, 5.084, 11.769], [6.68, 4.748, 9.155], [0.854, 7.152, 8.868], [8.643, 4.449, 12.562], [7.365, 2.613, 7.542], [4.764, 5.112, 11.221], [4.688, 10.034, 7.884], [3.285, 9.338, 9.982], [2.122, 9.004, 12.325], [0.978, 8.263, 10.018], [5.542, 0.852, 12.692], [10.065, 7.369, 7.864], [2.804, 2.816, 5.264], [7.881, 3.848, 8.46], [4.63, 1.083, 10.056], [8.015, 2.352, 10.825], [1.689, 9.894, 7.275], [1.978, 3.761, 7.541], [10.052, 4.947, 11.94], [6.313, 6.994, 10.495], [3.549, 8.567, 5.995], [7.71, 10.076, 7.932], [1.859, 9.435, 10.755], [0.94, 5.371, 11.251], [2.926, 2.761, 8.41], [8.186, 3.61, 5.245], [1.425, 3.113, 6.156], [5.883, 9.415, 10.32], [9.104, 9.128, 12.039], [9.298, 10.387, 13.008], [6.166, 8.292, 11.462], [8.724, 2.793, 12.241], [6.44, 2.678, 10.992], [1.267, 7.79, 12.947], [9.304, 6.249, 5.502], [7.235, 2.443, 5.92], [7.643, 9.903, 6.321], [7.726, 0.898, 5.629], [8.726, 3.314, 9.724], [2.011, 4.135, 11.436], [0.268, 4.088, 5.585], [0.856, 7.983, 5.687], [8.251, 4.796, 23.702], [9.352, 8.252, 20.178], [1.707, 3.043, 23.326], [7.421, 0.698, 15.492], [8.249, 1.297, 23.698], [0.235, 10.045, 21.941], [9.622, 8.294, 22.227], [4.126, 1.343, 20.136], [1.922, 8.52, 19.601], [0.233, 3.046, 21.939], [5.776, 8.155, 17.65], [7.265, 9.7, 17.603], [9.313, 4.754, 20.097], [2.958, 10.051, 21.743], [4.354, 8.271, 20.133], [1.707, 10.044, 23.328], [1.708, 6.543, 23.322], [6.958, 6.544, 23.33], [4.044, 3.229, 17.807], [3.129, 2.996, 19.509], [4.374, 8.296, 22.224], [3.363, 10.039, 19.553], [3.002, 8.296, 23.694], [8.082, 9.908, 19.525], [7.837, 6.331, 19.529], [6.92, 8.163, 19.505], [6.954, 3.044, 23.327], [0.869, 8.333, 16.824], [7.976, 2.931, 19.638], [0.013, 4.74, 18.263], [0.559, 1.295, 23.754], [9.346, 6.512, 18.182], [3.002, 4.794, 23.692], [9.621, 1.294, 22.227], [0.155, 1.365, 18.348], [5.81, 8.298, 23.755], [5.483, 3.043, 21.936], [1.423, 6.181, 18.698], [9.425, 1.312, 20.092], [1.22, 3.199, 18.977], [6.178, 0.903, 17.081], [2.96, 6.546, 21.738], [6.067, 8.242, 15.681], [5.486, 6.546, 21.94], [4.369, 1.294, 22.227], [0.56, 4.797, 23.752], [9.79, 9.925, 18.366], [8.209, 10.045, 21.743], [6.957, 10.044, 23.326], [9.619, 4.795, 22.227], [8.252, 8.294, 23.7], [5.546, 4.512, 17.418], [0.561, 8.292, 23.753], [3.157, 6.736, 19.593], [0.231, 8.059, 18.671], [6.982, 1.225, 19.166], [6.626, 6.288, 17.734], [2.042, 0.692, 18.526], [6.763, 4.501, 19.44], [8.208, 6.544, 21.744], [0.236, 6.544, 21.933], [5.809, 4.794, 23.751], [4.633, 9.917, 17.997], [9.263, 3.054, 18.04], [4.372, 4.794, 22.222], [5.808, 1.294, 23.753], [2.955, 3.04, 21.739], [3.0, 1.296, 23.702], [3.884, 4.84, 20.02], [8.205, 3.048, 21.742], [3.926, 6.939, 17.712], [5.488, 10.046, 21.934], [0.651, 1.555, 12.646], [2.143, 1.615, 14.4], [6.659, 2.936, 16.959], [6.001, 9.923, 14.189], [9.246, 9.634, 15.83], [6.299, 6.322, 14.204], [1.695, 6.466, 12.12], [10.474, 1.132, 16.429], [4.788, 0.62, 15.642], [8.809, 2.823, 15.608], [4.947, 4.909, 15.599], [2.357, 10.471, 15.966], [1.704, 7.595, 14.464], [8.363, 4.698, 14.094], [4.114, 2.678, 14.544], [2.025, 6.537, 16.274], [0.602, 4.911, 16.417]]}, "structure_after_r2SCAN": {"cell_angstrom": [10.5, 10.5, 29.0], "elements": "O O O Si O O Si Si O O O O O O Si O O Si Si O O O Si O O Si Si Si Si O O O Si Si O O O O O O O O O Si O Si O O O O O O Si Si Si O Si O Si O Si O O Si O Si Si O O O O O O O Hf O O O Hf O O O Hf O O O O Hf Hf Hf O Hf Hf Hf O Hf Hf O Hf O Hf Hf O O O Hf Hf O O O O O Hf O O O Hf O O O Hf Hf O Hf O Hf Hf O O O O O O O O O Hf O O O O O O O Sr O O Ho Sr Sr O O O Sr O Sr O O Sr Ho O", "tags": "00101011101100111000011000001111010101111000110011001100011111110000110021212221121112122211212111211121221221111212221222212111111222112222121211111111111111111", "positions_angstrom": [[1.993, 1.491, 8.84], [4.124, 2.274, 7.443], [1.133, 0.26, 10.814], [9.264, 4.665, 5.919], [8.993, 9.117, 10.326], [5.684, 2.677, 5.412], [4.609, 10.031, 9.494], [3.568, 4.022, 11.042], [8.08, 0.878, 10.214], [8.797, 4.752, 7.473], [7.505, 8.527, 12.292], [0.705, 5.741, 9.694], [2.145, 7.383, 7.903], [10.11, 0.345, 8.595], [6.262, 5.393, 10.509], [10.098, 8.076, 12.669], [3.634, 3.655, 9.507], [0.971, 0.713, 7.832], [4.201, 2.12, 5.837], [4.209, 0.537, 5.475], [8.827, 8.846, 5.928], [3.994, 2.774, 11.982], [8.732, 10.281, 9.215], [0.707, 1.694, 6.55], [6.186, 9.282, 5.908], [2.077, 8.446, 6.67], [9.853, 7.606, 6.238], [4.667, 9.713, 6.296], [5.099, 1.663, 11.441], [5.127, 7.895, 12.482], [7.338, 5.066, 11.688], [6.622, 4.683, 9.099], [0.854, 7.152, 8.868], [8.541, 4.406, 12.575], [7.365, 2.613, 7.542], [4.764, 5.128, 11.191], [4.688, 10.034, 7.884], [3.294, 9.263, 9.961], [2.143, 8.951, 12.308], [0.968, 8.243, 10.03], [5.328, 0.737, 12.685], [10.065, 7.369, 7.864], [2.804, 2.816, 5.264], [7.881, 3.848, 8.46], [4.547, 1.054, 10.055], [7.936, 2.321, 10.815], [1.689, 9.894, 7.275], [1.978, 3.761, 7.541], [9.996, 4.866, 11.991], [6.404, 6.968, 10.293], [3.549, 8.567, 5.995], [7.71, 10.076, 7.932], [1.879, 9.402, 10.745], [0.86, 5.344, 11.264], [2.926, 2.761, 8.41], [8.186, 3.61, 5.245], [1.425, 3.113, 6.156], [5.889, 9.402, 10.271], [9.02, 9.168, 11.999], [9.183, 10.486, 12.865], [6.185, 8.2, 11.325], [8.61, 2.752, 12.246], [6.364, 2.603, 11.02], [1.21, 7.806, 12.948], [9.304, 6.249, 5.502], [7.235, 2.443, 5.92], [7.643, 9.903, 6.321], [7.726, 0.898, 5.629], [8.68, 3.31, 9.75], [1.989, 4.16, 11.409], [0.268, 4.088, 5.585], [0.856, 7.983, 5.687], [7.649, 4.236, 23.41], [8.75, 7.658, 19.88], [1.105, 2.483, 23.034], [6.858, 0.132, 15.26], [7.647, 0.736, 23.406], [-0.367, 9.484, 21.649], [9.02, 7.733, 21.936], [3.546, 0.792, 19.856], [1.338, 7.988, 19.281], [-0.369, 2.485, 21.647], [5.2, 7.644, 17.413], [6.711, 9.167, 17.359], [8.753, 4.193, 19.791], [2.356, 9.491, 21.451], [3.758, 7.716, 19.847], [1.106, 9.484, 23.036], [1.106, 5.982, 23.03], [6.356, 5.983, 23.038], [3.517, 2.671, 17.525], [2.544, 2.428, 19.198], [3.772, 7.736, 21.933], [2.778, 9.499, 19.273], [2.4, 7.736, 23.402], [7.519, 9.375, 19.248], [7.284, 5.809, 19.243], [6.341, 7.638, 19.249], [6.352, 2.483, 23.035], [0.145, 7.709, 16.51], [7.474, 2.421, 19.343], [-0.539, 4.208, 17.862], [-0.043, 0.734, 23.462], [8.762, 5.944, 17.868], [2.4, 4.233, 23.401], [9.019, 0.734, 21.935], [-0.41, 0.847, 18.05], [5.208, 7.737, 23.463], [4.882, 2.482, 21.645], [0.84, 5.656, 18.402], [8.866, 0.788, 19.799], [0.648, 2.683, 18.642], [5.63, 0.385, 16.867], [2.358, 5.985, 21.447], [5.501, 7.795, 15.447], [4.884, 5.985, 21.648], [3.767, 0.733, 21.935], [-0.041, 4.236, 23.46], [9.238, 9.39, 18.114], [7.607, 9.484, 21.452], [6.355, 9.484, 23.035], [9.018, 4.234, 21.935], [7.65, 7.734, 23.408], [5.019, 3.986, 17.198], [-0.041, 7.731, 23.461], [2.558, 6.185, 19.32], [-0.364, 7.497, 18.387], [6.436, 0.718, 18.881], [6.06, 5.788, 17.482], [1.482, 0.196, 18.257], [6.208, 3.947, 19.124], [7.606, 5.984, 21.452], [-0.366, 5.983, 21.641], [5.207, 4.234, 23.46], [4.09, 9.408, 17.763], [8.702, 2.525, 17.673], [3.771, 4.234, 21.931], [5.206, 0.733, 23.461], [2.353, 2.479, 21.448], [2.398, 0.735, 23.411], [3.296, 4.281, 19.712], [7.604, 2.487, 21.451], [3.336, 6.445, 17.45], [4.886, 9.485, 21.642], [0.503, 1.653, 12.46], [1.752, 1.41, 14.283], [6.077, 2.418, 16.582], [5.396, 9.528, 14.023], [8.701, 9.062, 15.581], [5.828, 5.898, 14.035], [1.568, 6.44, 12.164], [9.917, 0.573, 16.144], [4.218, 0.126, 15.452], [8.266, 2.17, 15.154], [4.434, 4.521, 15.404], [1.791, 10.089, 15.646], [1.669, 7.615, 14.459], [8.11, 4.558, 14.082], [3.776, 2.304, 14.5], [1.547, 6.13, 16.051], [0.202, 4.452, 16.093]]}, "notes_on_the_results": {"known_limit": "Where our DFT code holds a lanthanide's 4f shell in the core, it uses pslibrary's PAW files with an added f projector. That projector was set by agreement with VASP, so a repeat in VASP isn't wholly independent. "}, "run_times": ["melt and quench of 2 cells with the learned potential PET-MAD, 64 runs (161 atoms): 2,515 to 6,656 s each on 4 vCPUs (AMD EPYC, Intel Xeon).", "r²SCAN relaxation in our DFT code, 128 runs (161 atoms): 128 to 1,848 s each on 16 vCPUs (AMD EPYC, Intel Xeon).", "HSE06 single point in our DFT code, 4 runs (161 atoms): 502 to 836 s each on 16 vCPUs (AMD EPYC, Intel Xeon)."]}